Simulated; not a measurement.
{"formula": "Ba2SiTe2Se2", "space_group": "P2_1/m", "property": "spin–orbit splittings at the band edges", "method": {"name": "r²SCAN with spin–orbit coupling", "program": "dft", "known_error": "In our tests on 11 semiconductors with no atom heavier than tellurium, r²SCAN's split-off energies were typically 5% under the measured ones (in Carrier and Wei, arXiv:cond-mat/0403409), while its gaps are usually too narrow, and its spin splittings have had only one test against measurement (Sakano et al., arXiv:1205.3005)."}, "notes": ["The bands, and so the gap, were made self-consistent with spin–orbit coupling, with no atom moved.", "The crystal has an inversion, which with time reversal keeps every level twofold, so no band's spins are split.", "Coordinates of k are in the reciprocal axes of the conventional cell.", "The remaining notes are on the crystal's structure and ground state.", "The gap in r²SCAN+rVV10 is typically 20 to 30% too narrow, by our tests.", "With spin–orbit coupling a gap in r²SCAN+rVV10 is usually too narrow, so it needn't be nearer the real one than the gap without."], "values": {"r²SCAN_gap_without_the_coupling_eV": 1.92, "r²SCAN_gap_with_the_coupling_eV": 1.79, "valence_top_at": "Γ", "conduction_bottom_at": "near k = (0.29, 0, 0.04)", "valence_spin_splitting_meV": 0, "valence_spin_splitting_coefficient_α_eV_Å": 0, "conduction_spin_splitting_meV": 0, "conduction_spin_splitting_coefficient_α_eV_Å": 0}, "structure": {"cell": {"a": 7.318, "b": 7.169, "c": 9.363, "beta": 108.69}, "sites": [["Ba", "2e", 0.2111, 0.25, 0.0485], ["Ba", "2e", 0.2442, 0.25, 0.5628], ["Si", "2e", 0.7959, 0.25, 0.2057], ["Te", "2e", 0.6019, 0.25, 0.3835], ["Te", "2e", 0.6282, 0.25, 0.9261], ["Se", "4f", 0.0037, 0.4998, 0.7393]], "relaxed_in": "r²SCAN+rVV10", "starting_structure": "a calculated one from the Open Quantum Materials Database"}, "ground_state": {"method": "r²SCAN+rVV10", "program": "dft", "energy_above_hull_meV_per_atom": 0, "magnetic_order": "none"}, "notes_on_the_results": {"notes": ["Without the coupling, neither edge is a threefold level that lies clear of the other bands, so no split-off energy is given."]}, "run_times": {"this_property": ["r²SCAN single point (14 atoms, 24 k-points): 15 s on 4 vCPUs (AMD EPYC).", "r²SCAN single point (14 atoms, 90 k-points): 16 s on 16 vCPUs (AMD EPYC).", "r²SCAN single point with band energies (14 atoms, 24 k-points, bands at 75 k-points): 14 s on 16 vCPUs (AMD EPYC).", "r²SCAN single point with band energies, 2 runs (14 atoms, 24 k-points): 11 s (bands at 10 k-points) and 16 s (bands at 21 k-points) on 4 vCPUs (AMD EPYC).", "r²SCAN+SOC single point with band energies (14 atoms, 24 k-points, with a search for the band edges over many further k-points): 41 s on 16 vCPUs (AMD EPYC).", "Together these used 22 vCPU-minutes."]}}